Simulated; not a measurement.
{"formula": "Ca3Cu11", "space_group": "Immm", "property": "orbital make-up of the electronic states", "method": {"name": "r²SCAN, with Löwdin's projections of the states", "program": "our DFT code", "known_error": "In our tests on 61 crystals, our DFT code and VASP agreed within 0.05 eV on a centre and 1 point on a share nine times in ten, but another choice of orbitals often changes a share by 10 to 60% of itself, and typically moves a centre by 0.1 eV, or by 0.3 for an early metal's d and 0.7 for a metal's p."}, "notes": ["Our DFT code projects the states on free atoms' orbitals, made orthogonal by Löwdin's method, and our own script averages over energy, so counts and shares are approximate.", "A shell's centre is the mean energy of the middle 80% of its filled states, over all its element's atoms, and its marks are the means around their 10% and 90% points. Its count includes its share of the bonds, so a formally empty shell has one too.", "Energies are from the Fermi level, and states are counted down to −12 eV. A shell may have gaps between its marks, so its centre is a mean and needn't be a level. Weight in a distant band can pull a mark far out, and the centre too.", "Densities of states are of both spins, and are converged to about 5%, except beside narrow peaks and in dips. Those at the Fermi level are averaged over about 0.1 eV, so beside a steep edge they take in its tail.", "The empty d shell of Ca is projected on for the shares, and not for the counts.", "The d shell of Ca is wide enough to take in part of the neighbours' states, so its weight at the Fermi level can be too high."], "caution": "Some of these results are doubtful; see the notes after them.", "values": {"filled_shells": {"Cu 3d": {"electrons_per_atom": 9.8, "centre_eV": -3.04, "lower_mark_eV": -4.2, "upper_mark_eV": -2.0}}, "states_at_the_fermi_level_per_eV_per_atom": 0.36, "mean_states_per_eV_per_atom_in_ranges_from_the_fermi_level": {"−1.5 to 0 eV": 0.35, "−0.3 to 0 eV": 0.34, "0 to 0.3 eV": 0.35, "0 to 1.5 eV": 0.41}, "shares_at_the_fermi_level_percent": {"Ca 3d": 21, "Cu 3d": 18, "the rest": 61}, "states_at_the_fermi_level_per_eV_per_atom_of_its_element": {"Ca 3d": 0.34, "Cu 3d": 0.082}}, "structure": {"cell": {"a": 4.072, "b": 9.31, "c": 12.145}, "sites": [["Ca", "2a", 0, 0, 0], ["Ca", "4i", 0, 0, 0.3067], ["Cu", "2d", 0.5, 0, 0.5], ["Cu", "4h", 0, 0.2122, 0.5], ["Cu", "8l", 0, 0.2787, 0.107], ["Cu", "8l", 0, 0.3077, 0.3063]], "relaxed_in": "r²SCAN", "starting_structure": "a calculated one from the Alexandria database"}, "ground_state": {"method": "r²SCAN", "program": "our DFT code", "energy_above_hull_meV_per_atom": 61, "magnetic_order": "none"}, "notes_on_the_results": {"notes": ["Within 1.5 eV of the Fermi level the density of states, per eV and atom and averaged over about 0.1 eV, is highest (0.49) at +0.90 eV. Within 1.5 eV of the Fermi level it is lowest (0.28) at −1.20 eV.", "The rest of the states lies in shells that aren't named, such as most elements' outer s, or in no orbital, as between the atoms. At the Fermi level it is so large that the named shells are a poor description. Most metals' empty p shells aren't projected on, so their neighbours' counts and shares take in part of that weight.", "The remaining notes are on the crystal's structure and ground state.", "The crystal's relaxation moved far from the starting structure."]}, "run_times": {"this_property": ["Our DFT code, r²SCAN single point with density of states, 2 runs (14 atoms, 10×10×10 k-mesh, 18×18×18 k-mesh for the density of states): 3.2 to 3.6 min each on 16 vCPUs (Intel Xeon).", "Of these, the runs added for the analysis of the shells (methods run: r²SCAN) used 51 vCPU-minutes.", "Of these, the runs added for the analysis of the Fermi level (methods run: r²SCAN) used 58 vCPU-minutes.", "A calculation may also rest on runs that weren't added for it."]}}